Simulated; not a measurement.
{"formula": "C14H12CoF2O6", "space_group": "P2_1/c", "property": "band gap", "method": {"name": "HSE06, without phonons or spin–orbit coupling", "program": "dft", "known_error": "In our tests on 44 magnetic insulators of 3d metals, HSE06 missed the measured gap, mostly an edge of absorption, by 0.7 eV on average, and was usually too wide."}, "notes": ["Excitations within a partly filled d shell can absorb light far below this gap.", "Coordinates of k are in the reciprocal axes of the conventional cell.", "The remaining notes are on the crystal's structure and ground state.", "r²SCAN+rVV10 can choose the wrong magnetic order, or give one to a crystal that really has none."], "caution": "The crystal's structure or ground state is in some doubt; see the notes after the results.", "values": {"band_gap_eV": 4.25, "gap_type": "direct", "valence_top_at": "zone-boundary point k = (0.5, 0, 0)", "conduction_bottom_at": "zone-boundary point k = (0.5, 0, 0)", "least_direct_gap_eV": 4.25}, "structure": {"cell": {"a": 14.694, "b": 6.581, "c": 7.099, "beta": 100.21}, "sites": [["Co", "2a", 0, 0, 0], ["H", "4e", 0.0307, 0.1444, 0.401], ["H", "4e", 0.0737, 0.1312, 0.6192], ["H", "4e", 0.2071, 0.1212, 0.9128], ["H", "4e", 0.252, 0.0198, 0.392], ["H", "4e", 0.3717, 0.1694, 0.0774], ["H", "4e", 0.4158, 0.5285, 0.0645], ["C", "4e", 0.1251, 0.7327, 0.2856], ["C", "4e", 0.2208, 0.7022, 0.3894], ["C", "4e", 0.2536, 0.5072, 0.442], ["C", "4e", 0.2789, 0.63, 0.933], ["C", "4e", 0.3441, 0.4793, 0.5339], ["C", "4e", 0.3692, 0.6553, 0.0272], ["C", "4e", 0.3996, 0.6495, 0.5742], ["O", "4e", 0.0662, 0.2216, 0.5081], ["O", "4e", 0.0681, 0.5828, 0.2737], ["O", "4e", 0.1037, 0.5972, 0.7116], ["F", "4e", 0.4874, 0.6241, 0.6666]], "relaxed_in": "r²SCAN+rVV10", "starting_structure": "a measured one from the Crystallography Open Database"}, "ground_state": {"method": "r²SCAN+rVV10", "program": "dft", "energy_above_hull_meV_per_atom": 206, "band_gap_eV": 1.73, "magnetic_order": "ferromagnetic", "kind_of_order_is_decided_in_this_method": false}, "notes_on_the_results": {"notes": ["Both edges belong to the minority spin.", "The valence bands are as high at Γ, to within 0.01 eV.", "The remaining notes are on the crystal's structure and ground state.", "The magnetic order is undecided, since the lowest states are too close to rank with confidence."]}, "run_times": {"this_property": ["HSE06 single point with band energies (70 atoms, 12 k-points, bands at 6 k-points, spin-polarised): 90 s on 32 vCPUs (AMD EPYC)."]}}